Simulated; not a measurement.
{"formula": "BiPtScO6", "space_group": "P4_2nm", "property": "refractive index and optical absorption", "method": {"name": "r²SCAN by independent particles, moved to HSE06's gap, without excitons, local fields, phonons or spin–orbit coupling", "program": "dft", "known_error": "In our tests on 54 crystals with direct gaps over 1.2 eV, it missed the refractive index measured below the gap by 3% on average, while Abbe numbers were about a quarter too high, and absorption near the edge was often only half the measured."}, "notes": ["The onsets share the error of HSE06's gap. We have no test on such crystals, and in our tests on nine compounds of Pd, Pt or Ir without moments, none an oxide, fluoride or chloride, HSE06 missed the measured gap by 0.3 eV on average, either way."], "caution": "Some of these results are doubtful; see the notes after them.", "values": {"refractive_index_at_long_wavelengths": 2.51, "electronic_permittivity": 6.28, "refractive_index_at_589_nm": 2.79, "refractive_index_at_589_nm_by_polarisation": {"across c": 2.65, "along c": 3.05}, "birefringence_at_long_wavelengths": 0.32, "birefringence_at_589_nm": 0.394, "abbe_number": null, "onset_of_direct_absorption_at_1_per_μm_eV": 2.16, "onset_above_band_gap_eV": 0.74, "onset_of_direct_absorption_at_10_per_μm_eV": 2.62, "direct_absorption_at_589_nm_per_μm": 0.72, "efficiency_of_an_ideal_solar_cell_0.5_μm_thick_by_direct_absorption_percent": 14.4}, "structure": {"cell": {"a": 4.766, "c": 9.703}, "sites": [["Bi", "2a", 0, 0, 0], ["Pt", "2a", 0, 0, 0.3345], ["Sc", "2a", 0, 0, 0.6681], ["O", "4c", 0.1857, 0.1857, 0.4975], ["O", "4c", 0.1891, 0.1891, 0.1771], ["O", "4c", 0.2025, 0.2025, 0.8318]], "relaxed_in": "r²SCAN", "starting_structure": "a calculated one from the Alexandria database"}, "ground_state": {"method": "r²SCAN", "program": "dft", "energy_above_hull_meV_per_atom": 65, "magnetic_order": "none"}, "notes_on_the_results": {"notes": ["Every transition is moved up by 1.10 eV, which makes the least direct gap 1.42 eV, as in HSE06. That is also its band gap.", "The transition across r²SCAN's least direct gap, at A, is forbidden or nearly so: its Kane energy 2|p|²/m is under 0.01 eV. The first transition at that point whose mean Kane energy is 1 eV or more lies 1.02 eV higher.", "Direct absorption that is under 1 per μm, but can still matter in a thick piece, begins at the least direct gap of 1.42 eV.", "Some polarisation reaches 1 per μm at 2.10 eV, and at 2.35 eV all of them do, a spread of 0.24 eV. By axis, it is first reached at 2.10 eV across c and 2.35 eV along c.", "Up to 8 eV, the mean ε₂, smoothed by 0.1 eV, has peaks of 4.8 at 4.0 eV, 6.2 at 5.6 eV and 7.1 at 6.6 eV.", "Light of 589 nm lies above the direct gap, so the index there is the real part of a complex one, which we haven't tested and which can change fast with the wavelength. The mean index rises by 0.3106 from 656 to 486 nm, for an Abbe number of 5.8, which doesn't count, since the crystal absorbs at or near those wavelengths.", "Sunlight (AM1.5G) offers 31.9 mA/cm² above the band gap of 1.42 eV, of which a film 500 nm thick on a mirror, with no reflection at its front, absorbs 14.2. With only the radiative loss of a perfect absorber with that gap, a film's efficiency would be 14.4%. That is as uncertain as the absorption near the edge.", "The shift exceeds the gap that it corrects, so the strength of the absorption near the edge is uncertain. If p, d or f levels of Bi and Pt form a band edge, spin–orbit coupling mixes them, which can brighten a weak or forbidden transition, though not one that parity forbids, and can shrink the spread between polarisations.", "Spin–orbit coupling, which is left out, widens the least direct gap by 0.08 eV, and may move the onsets by as much.", "The remaining notes are on the crystal's structure and ground state.", "In r²SCAN, a gap as narrow as this crystal's is often half the real one, or less."]}, "run_times": {"this_property": ["HSE06 single point (18 atoms, 64 k-points): 31 s on 16 vCPUs (AMD EPYC).", "r²SCAN single point with independent-particle optics (18 atoms, 144 k-points, 150 bands, k·p interpolation between the k-points): 86 s on 4 vCPUs (AMD EPYC).", "r²SCAN single point with independent-particle optics (18 atoms, 144 k-points, 1 k-point for the optics, 41 empty bands): 33 s on 4 vCPUs (AMD EPYC).", "Together these used 16 vCPU-minutes."]}}